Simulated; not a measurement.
{"formula": "V3Mo(PO4)6", "space_group": "P1", "property": "Bader charges", "method": {"name": "r²SCAN+U (U = 1 eV on V and 2.7 eV on Mo), with Bader's analysis of the density", "program": "our DFT code", "known_error": "In our tests on over 100 crystals, our DFT code's and VASP's mean charges of an element differed by 0.01 e in the median, and by about 0.3 e at most, in perchlorates, where our DFT code's match a calculation with all the electrons."}, "notes": ["Sites are numbered by element in the order of the structure's list, and are given only where an element's atoms differ by 0.05 e or more.", "A Bader charge is not an oxidation state: in a salt it's usually smaller, and in an alloy it also counts how the atoms share the space.", "Our own script averages the atoms' charges, and gives any maximum of the density on a bond between two like atoms of a non-metal or metalloid to those atoms.", "The remaining notes are on the crystal's structure and ground state.", "The gap in r²SCAN+U may be too narrow, but a U on Mo or W can also open a gap in a crystal that is really a metal.", "r²SCAN+U can choose the wrong magnetic order, or give one to a crystal that really has none.", "A U can give moments to a compound with one d electron that really has none, as it does the metal SrVO₃, and VO₂, whose ions really pair.", "With a U, an order of the d orbitals can distort a crystal far more than it really does."], "caution": "The crystal's structure or ground state is in some doubt; see the notes after the results.", "structure": {"cell": {"a": 8.342, "b": 8.363, "c": 8.672, "alpha": 90.19, "beta": 118.56, "gamma": 119.85}, "sites": [["V", "1a", 0, 0, 0], ["V", "1a", 0.006, 0.5035, 0.5094], ["V", "1a", 0.5623, 0.7744, 0.3469], ["Mo", "1a", 0.5726, 0.2789, 0.8537], ["P", "1a", 0.0565, 0.881, 0.6749], ["P", "1a", 0.0698, 0.6706, 0.1798], ["P", "1a", 0.5015, 0.3881, 0.1816], ["P", "1a", 0.5022, 0.6181, 0.678], ["P", "1a", 0.7803, 0.1027, 0.1784], ["P", "1a", 0.8012, 0.1719, 0.6821], ["O", "1a", 0.0195, 0.8215, 0.1393], ["O", "1a", 0.0375, 0.8873, 0.8419], ["O", "1a", 0.0857, 0.6389, 0.3606], ["O", "1a", 0.1029, 0.7251, 0.6626], ["O", "1a", 0.2353, 0.0732, 0.6882], ["O", "1a", 0.2782, 0.5453, 0.6534], ["O", "1a", 0.2997, 0.7477, 0.2128], ["O", "1a", 0.3168, 0.1913, 0.1592], ["O", "1a", 0.4565, 0.5435, 0.1999], ["O", "1a", 0.4736, 0.6408, 0.4931], ["O", "1a", 0.5257, 0.392, 0.0184], ["O", "1a", 0.5477, 0.4622, 0.7144], ["O", "1a", 0.6019, 0.1089, 0.011], ["O", "1a", 0.6199, 0.156, 0.7001], ["O", "1a", 0.6572, 0.9071, 0.2074], ["O", "1a", 0.6779, 0.8093, 0.8329], ["O", "1a", 0.684, 0.0086, 0.509], ["O", "1a", 0.7201, 0.4469, 0.3594], ["O", "1a", 0.8356, 0.8089, 0.4953], ["O", "1a", 0.908, 0.2696, 0.3509], ["O", "1a", 0.9078, 0.4789, 0.0248], ["O", "1a", 0.9197, 0.3662, 0.6498], ["O", "1a", 0.945, 0.1049, 0.1426], ["O", "1a", 0.9777, 0.1701, 0.8529]], "relaxed_in": "r²SCAN+U (U = 1 eV on V and 2.7 eV on Mo)", "starting_structure": "a guess, made by putting other elements into a known structure and scaling its cell"}, "values": {"mean_charges_e": {"V": 2.46, "Mo": 2.58, "P": 3.91, "O": -1.39}, "charges_of_unlike_sites_e": {"V1": 2.37, "V2": 2.5, "V3": 2.51, "O1": -1.44, "O2": -1.41, "O3": -1.36, "O4": -1.31, "O5": -1.46, "O6": -1.32, "O7": -1.31, "O8": -1.42, "O9": -1.32, "O10": -1.38, "O11": -1.45, "O12": -1.44, "O13": -1.44, "O14": -1.42, "O15": -1.34, "O16": -1.46, "O17": -1.39, "O18": -1.38, "O19": -1.38, "O20": -1.42, "O21": -1.46, "O22": -1.33, "O23": -1.38, "O24": -1.44}, "mean_basin_volumes_Å3": {"Mo": 10.4, "V": 6.3, "P": 2.8, "O": 15.6}}, "ground_state": {"method": "r²SCAN+U", "program": "our DFT code", "energy_above_hull_meV_per_atom": 29, "magnetic_order": "ferromagnetic"}, "notes_on_the_results": {"notes": ["The basins leave out 4% of the cell, where the density is under 0.001 electrons per bohr³.", "The remaining notes are on the crystal's structure and ground state.", "The crystal's relaxation began in space group R3 with 34 atoms in the primitive cell, and didn't keep that symmetry.", "Started from a learned potential's guess instead, DFT relaxes the crystal into another form, with space group P1 and 13.03 Å³ per atom, which is 12 meV per atom lower, and which the energy above the hull doesn't count."]}, "run_times": {"this_property": ["Our DFT code, r²SCAN+U single point with Bader charges (34 atoms, 192 k-points, spin-polarised): 5.2 min on 16 vCPUs (AMD EPYC)."]}}